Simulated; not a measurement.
{"formula": "AgPbAsS3", "space_group": "P2_1/c", "property": "point defect", "of": {"defect": "Ge on As's site"}, "method": {"name": "r²SCAN supercell at one k-point, searched from several starting structures in PBEsol, corrected for its size, and set against HSE06's band edges", "program": "VASP 6.6.1, with our DFT code for the band edges and the permittivity, and pydefect 0.10.1 for the correction"}, "notes": ["Charges from +1 to −1 were calculated, in a supercell of 48 atoms whose images lie 9.6 Å apart. There, at one mean-value k-point, away from Γ, VASP relaxed eight defect structures with PBEsol, and then, with r²SCAN, the best at each charge that the defect held. A relaxation stops, often at its first step in the second functional, once it is predicted to gain under 4 meV more in the first or 8 meV in the second, and that gain is counted. One that runs out of steps may have up to 50 meV left. The size correction (after Kumagai and Oba) uses a static permittivity of 19 to 32 by axis.", "Only the nearest neighbours are listed, so longer bonds may be left out.", "The remaining notes are on the crystal's structure and ground state.", "r²SCAN puts Cu's and Ag's filled d levels too high, so such a compound's gap is typically 0.6 to 1.1 eV too narrow, and can close.", "With spin–orbit coupling a gap in r²SCAN is usually too narrow, so it needn't be nearer the real one than the gap without."], "caution": "The crystal's structure or ground state is in some doubt; see the notes after the results.", "structure": {"cell": {"a": 6.045, "b": 12.667, "c": 7.417, "beta": 90.12}, "sites": [["Ag", "4e", 0.1931, 0.2367, 0.3909], ["Pb", "4e", 0.2581, 0.5877, 0.3393], ["As", "4e", 0.2729, 0.5937, 0.8488], ["S", "4e", 0.0958, 0.1277, 0.6556], ["S", "4e", 0.2794, 0.0497, 0.1636], ["S", "4e", 0.381, 0.7159, 0.6434]], "relaxed_in": "r²SCAN", "starting_structure": "a measured one from the Crystallography Open Database"}, "values": {"host_band_gap_eV": 2.09, "stable_charges": [1, -1], "further_charges_may_be_stable": true, "transition_levels": [{"charges": "+1/-1", "above_valence_band_eV": 0.58, "below_conduction_band_eV": 1.5}], "formation_energy_with_fermi_level_at_valence_band_top_eV": {"+1": 0.63, "0": 1.26, "-1": 1.79}, "formation_energy_with_fermi_level_in_mid_gap_eV": 0.75, "growth_for_these_energies": {"favours_the_defect": "most", "chemical_potentials_from_elements_at_0_K_eV": {"Ge": -0.79, "As": -0.01}, "in_equilibrium_with": ["solid Ag₂AsS₂ from the Materials Project", "solid Pb₂GeS₄ from the Materials Project"]}}, "ground_state": {"method": "r²SCAN", "program": "our DFT code", "energy_above_hull_meV_per_atom": 0, "magnetic_order": "none"}, "notes_on_the_results": {"notes": ["Aligned by the mean electrostatic potential, HSE06's valence-band top lies 0.37 eV below r²SCAN's, and its conduction-band bottom 0.14 eV above r²SCAN's, whose gap is 1.58 eV with the supercell's settings. These values leave out spin–orbit coupling, which narrows the ground state's gap by 0.20 eV. Unless it is said below, a deep level stays put while those edges move, so its depth changes by that edge's shift.", "The level (+1/−1) takes more than one electron at once, but there the charge 0 lies 0.05 eV higher, so near that a negative U isn't shown.", "At a charge of −1, it has 3 S at 2.33 to 2.37 Å, where As had 3 S at 2.27 Å. At a charge of +1, it has 3 S at 2.11 to 2.15 Å, where As had 3 S at 2.27 Å, and lies 0.8 Å off the site.", "The following capture's numbers are only for information, and aren't settled, since its level may in truth be shallow. At a charge of 0 the defect can capture an electron from the conduction-band bottom, which frees 1.55 eV. The atoms then move, by 4.5 amu^½ Å in mass-weighted distance, and give 0.50 eV to phonons, so the emission peaks at 1.05 eV. Of that relaxation, 0.13 eV is the correction for the cell's size, mostly for the ions' polarisation beyond it. The motion and its forces are only those within the cell. By the forces that set off that motion, the phonons' mean energy is 28 meV, and so the Huang–Rhys factor is 18. That makes the band 0.28 eV wide at half its height in the cold, and 0.40 eV at 300 K. The two states' parabolas cross 0.55 eV up, which is the classical barrier to capture without light. Any error in HSE06's gap passes into these energies. This capture is at the level (0/−1), 0.54 eV above the valence-band top and 1.55 eV below the conduction-band bottom. That isn't among the levels above, since the state at a charge of 0 misses being stable by 0.05 eV where it comes nearest. In that state, with one unpaired electron and 58% of the atoms' spin on one Ge and two S, it has 3 S at 2.25 to 2.29 Å, where As had 3 S at 2.27 Å.", "With the Fermi level less than 0.29 eV below the conduction-band bottom its energy is below zero, so it would form until it had pushed the Fermi level back.", "The remaining notes are on the crystal's structure and ground state.", "The ground state's band edges weren't searched for again with spin–orbit coupling, so its gap with that may be too wide."], "on_the_method": {"known_error": "Twenty donors' levels were 0.15 eV from measured ones on average, but the seven deeper than 0.1 eV were 0.4 off and the worst 1.4; formation energies were 0.5 eV off for Schottky and Frenkel pairs, nearly all in halides, and a like calculation of neutral oxygen vacancies was 0.8 eV off."}}, "run_times": {"this_property": ["Our DFT code, r²SCAN single point (24 atoms, 18 k-points): 18 s on 4 vCPUs (Intel Xeon).", "Our DFT code, HSE06 single point with band energies (24 atoms, 18 k-points, bands at 3 k-points): 1.7 min on 32 vCPUs (Intel Xeon).", "Our DFT code, r²SCAN single point with band energies (24 atoms, 32 k-points, bands at 4 k-points): 9 s on 16 vCPUs (Intel Xeon).", "Our DFT code, r²SCAN DFPT Γ-point phonons, permittivity and Born charges with their ground state (24 atoms, 36 k-points, further k-points of its own for the field's response): 3.0 min on 16 vCPUs (Intel Xeon).", "pydefect, finite-size charge corrections, 15 runs: 2 to 6 s each on 4 vCPUs, summing to 48 s.", "Its runs, timed or not, include those on the perfect crystal, and any on an element, but not those behind its hull of competing phases."]}}